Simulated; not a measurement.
{"formula": "Cu2GaAlO4", "space_group": "P-3m1", "property": "elastic stiffness", "method": {"name": "r²SCAN, from the stresses under strains of about 1% with the atoms relaxed, at 0 K", "program": "dft", "known_error": "In our tests of r²SCAN on semiconductors and insulators without moments, the bulk modulus was typically 6% from the measured one (167 crystals), and the shear modulus 4%, mostly too high (57)."}, "notes": ["The constants are the independent ones, in Voigt's notation, with x along a and y in the plane of a and b.", "The first three moduli are a polycrystal's, as Hill's means of Reuss's and Voigt's bounds, and they give the sound speeds and the Debye temperature. The hydrostatic bulk modulus is a single crystal's, in the limit of zero pressure. The minimum conductivity is Cahill's estimate of what vibrations alone would carry in the same solid fully disordered, at high temperature, and isn't the crystal's.", "An elastically stable crystal can still have unstable vibrations.", "The remaining notes are on the crystal's structure and ground state.", "r²SCAN binds monovalent Cu in oxides too weakly against divalent Cu and the metal, by about 0.1 eV for each Cu atom in our test against measurement. So it makes Cu₂O unstable against CuO and Cu, though the real one is stable.", "r²SCAN puts Cu's and Ag's filled d levels too high, so such a compound's gap is typically 0.8 to 1.5 eV too narrow, and can close."], "caution": "Some of these results are doubtful; see the notes after them.", "structure": {"cell": {"a": 2.905, "c": 11.375}, "sites": [["Cu", "2d", "1/3", "2/3", 0.2534], ["Ga", "1a", 0, 0, 0], ["Al", "1b", 0, 0, 0.5], ["O", "2d", "1/3", "2/3", 0.0905], ["O", "2d", "1/3", "2/3", 0.4167]], "relaxed_in": "r²SCAN", "starting_structure": "a calculated one from the Open Quantum Materials Database"}, "values": {"bulk_modulus_GPa": 182, "shear_modulus_GPa": 76.0, "young_modulus_GPa": 200, "poisson_ratio": 0.32, "elastically_stable": true, "elastic_constants_GPa": {"C11": 286, "C12": 88.2, "C13": 101, "C33": 556, "C44": 36.5, "C14": -0.7}, "density_g_per_cm3": 5.75, "hydrostatic_bulk_modulus_GPa": 173, "bulk_modulus_bounds_GPa": [173, 190], "shear_modulus_bounds_GPa": [61.7, 90.3], "universal_anisotropy_index": 2.4, "bulk_over_shear_modulus": 2.39, "young_moduli_along_x_y_z_GPa": [250, 250, 502], "linear_compressibilities_along_x_y_z_per_TPa": [2.42, 2.42, 0.92], "longitudinal_sound_speed_km_per_s": 7.01, "transverse_sound_speed_km_per_s": 3.64, "mean_sound_speed_km_per_s": 4.07, "debye_temperature_K": 555, "minimum_lattice_thermal_conductivity_W_per_m_K": 1.7}, "ground_state": {"method": "r²SCAN", "program": "dft", "energy_above_hull_meV_per_atom": 9, "magnetic_order": "none"}, "notes_on_the_results": {"notes": ["The crystal is so anisotropic that its polycrystal's shear modulus, and what follows from that, is only a rough guide."]}, "run_times": {"this_property": ["r²SCAN relaxation in a fixed cell for the elastic constants, 4 runs (8 atoms, 300 k-points, 4 steps): 9 to 25 s each on 16 vCPUs, summing to 58 s."]}}